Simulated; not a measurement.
{"formula": "RbAmO3", "space_group": "Pm-3m", "property": "refractive index and optical absorption", "method": {"name": "r²SCAN by independent particles, moved to HSE06's gap, without excitons, local fields, phonons or spin–orbit coupling", "program": "dft", "known_error": "We have no test on magnets, and in our tests on 54 other crystals with direct gaps over 1.2 eV, it missed the refractive index measured below the gap by 3% on average."}, "notes": ["Spin–orbit coupling, which is left out, splits a partly filled f shell, and may change the gap and this spectrum markedly.", "The onsets share the error of HSE06's gap. We have no test on such magnets, and in our tests on four magnetic dioxides of actinides HSE06 missed the measured gap by 0.3 eV on average.", "The remaining notes are on the crystal's structure and ground state.", "Nearly all the compounds of Am from which the hull is built are copies of like elements' compounds, so a missing competing phase is likelier than usual.", "A partly filled 5f shell has several states in r²SCAN, and a calculation can end in one that is up to 0.1 eV per atom above the lowest, with another gap and another ranking of the magnetic orders. In our tests against measurement, r²SCAN bound trivalent americium too weakly, by about 0.8 eV for each Am atom, and tetravalent by 0.4. So it can make americium divalent where it really isn't.", "r²SCAN puts the filled 5f levels of americium too high and the empty ones too low, so the real gap may be much wider than r²SCAN's, as it was by 1.5 to 2 eV in our tests of three dioxides.", "With spin–orbit coupling a gap in r²SCAN is usually too narrow, so it needn't be nearer the real one than the gap without.", "r²SCAN can choose the wrong magnetic order, or give one to a crystal that really has none."], "caution": "Some of these results are doubtful; see the notes after them.", "values": {"refractive_index_at_long_wavelengths": 2.41, "electronic_permittivity": 5.82, "refractive_index_at_589_nm": 2.66, "abbe_number": null, "onset_of_direct_absorption_at_1_per_μm_eV": 2.51, "onset_above_band_gap_eV": 0.11, "onset_of_direct_absorption_at_10_per_μm_eV": 2.66, "direct_absorption_at_589_nm_per_μm": 0, "efficiency_of_an_ideal_solar_cell_0.5_μm_thick_by_direct_absorption_percent": 11.6}, "structure": {"cell": {"a": 4.271}, "sites": [["Rb", "1a", 0, 0, 0], ["Am", "1b", 0.5, 0.5, 0.5], ["O", "3c", 0, 0.5, 0.5]], "relaxed_in": "r²SCAN", "starting_structure": "a guess, made by putting other elements into another crystal's structure, with its cell estimated from like compounds, by learned potentials and a fit to DFT's volumes"}, "ground_state": {"method": "r²SCAN", "program": "dft", "energy_above_hull_meV_per_atom": 18, "magnetic_order": "antiferromagnetic"}, "notes_on_the_results": {"notes": ["Every transition is moved up by 1.34 eV, which makes the least direct gap 2.51 eV, as in HSE06. The band gap in HSE06 is 2.40 eV, and without phonons nothing is absorbed between the two.", "The transition across r²SCAN's least direct gap is forbidden or nearly so: its Kane energy 2|p|²/m is under 0.01 eV. The first transition at that point whose mean Kane energy is 1 eV or more lies 1.27 eV higher.", "Up to 10 eV, the mean ε₂, smoothed by 0.1 eV, has 5 peaks, of which the lowest in energy and the most prominent are 3.7 at 3.0 eV, 5.6 at 3.7 eV, 12 at 5.1 eV and 4.8 at 6.0 eV.", "The index rises by 0.5026 from 656 to 486 nm, for an Abbe number of 3.3, which doesn't count, since the crystal absorbs at or near those wavelengths.", "Sunlight (AM1.5G) offers 7.4 mA/cm² above the band gap of 2.40 eV, of which a film 500 nm thick on a mirror, with no reflection at its front, absorbs 6.0 by direct transitions. With only the radiative loss of a perfect absorber with that gap, a film's efficiency would be 11.6%. That is as uncertain as the absorption near the edge.", "The shift exceeds the gap that it corrects, so the strength of the absorption near the edge is uncertain. Where that absorption is strong, the index is uncertain too, even at long wavelengths. In a magnet one shift for all transitions is crude, and those within an ion's own shell, which colour many such crystals, are missing. With Am, spin–orbit coupling could lower the edge by anything from almost nothing to about 1.2 eV, and no value from this spectrum is corrected for that. If p, d or f levels of Am form a band edge, spin–orbit coupling mixes them, which can brighten a weak or forbidden transition, though not one that parity forbids. r²SCAN misplaces the f levels of Am, so the transitions from or to them are unreliable.", "The remaining notes are on the crystal's structure and ground state.", "The ground state's moments on americium are the spins alone, without the orbital moments that spin–orbit coupling brings. The real moments on americium, and their order, may be quite different, or they may vanish."]}, "run_times": {"this_property": ["HSE06 single point with band energies, 2 runs (10 atoms, 4×4×4 k-mesh, bands at 1 k-point, spin-polarised): 49 to 54 s each on 16 vCPUs (Intel Xeon).", "PBEsol+U single point, 2 runs (10 atoms, 16 k-points, spin-polarised): 5 to 6 s each on 4 vCPUs (Intel Xeon).", "PBEsol+U search for the lowest filling of the orbitals (10 atoms, 16 k-points, spin-polarised, light settings): 5 s on 4 vCPUs (Intel Xeon).", "r²SCAN single point with independent-particle optics, 2 runs (10 atoms, 6×6×6 k-mesh, spin-polarised): 35 s (1 k-point for the optics, 38 empty bands) and 4.2 min (57 empty bands, k·p interpolation between the k-points) on 4 vCPUs (Intel Xeon).", "Together these used 48 vCPU-minutes."]}}